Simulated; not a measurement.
{"title": "Addition across a double bond, on β-Si₃N₄(0001) with 6.0 NH₂ and 6.0 NH per nm²: W(NtBu)₂(NMe₂)₂ binds at N–H, whose hydrogen goes to the ligand NtBu", "sort": "addition across a double bond", "process": "Steps of this sort occur in a precursor's half-cycle of atomic layer deposition. These molecules and this surface are one of many combinations that were calculated for comparison, and need not be a working process.", "equation": "N–H* + W(NtBu)₂(NMe₂)₂ → N–W(NtBu)(NHtBu)(NMe₂)₂*", "notation": "A star marks what is bound to the surface. NtBu is tert-butylimido and NMe₂ is dimethylamido.", "surface": "β-Si₃N₄(0001) with 6.0 NH₂ and 6.0 NH per nm²", "molecules": ["W(NtBu)₂(NMe₂)₂, bis(tert-butylimido)bis(dimethylamido)tungsten (BTBMW)"], "series": [{"series": "on several surfaces: W(NtBu)₂(NMe₂)₂ binds at X–H, whose hydrogen goes to the ligand NtBu", "what_changes": "the surface", "here": "β-Si₃N₄(0001) with 6.0 NH₂ and 6.0 NH per nm²"}], "method": {"slab": "The slab was cut from the bulk crystal, with five atomic planes. Its lowest layers are held at the bulk's places, and their cut bonds are capped with H. Its top was annealed with the learned potential PET-MAD-S 1.6, and r²SCAN+rVV10 then chose among several forms. The cell has r²SCAN+rVV10's own lattice constants. The crystal's own narrow channels run straight through the slab, to its held back. For this record DFT relaxed all but the 60 held atoms of the slab's 159 (Si₄₅N₆₉H₄₅), in a periodic cell of 13.16 by 13.16 Å at 120° (1.50 nm²) that is 30 Å high. Any DFT that went into making the slab beforehand, as for its lattice constants, was done in our DFT code, another plane-wave PAW code.", "dft": "Plane-wave PAW DFT in VASP 6.6.1, with a cutoff of 500 eV, the Γ point alone, Gaussian smearing of 0.01 eV and a dipole correction. Each gas is one molecule in a box, at the same cutoff. The PAW datasets are VASP's C_GW_new, H_GW, N_GW_new, Si and W_sv_GW, whose projectors are applied in real space on slabs. Structures were converged on r²SCAN+rVV10's own forces, to 0.03 eV/Å unless a doubt says otherwise, by our optimiser, in which a learned potential only chooses the next point. Each energy is then a single point from a fresh start, with its total moment held at a whole number. Where a closed shell on a slab had orbitals that polarise easily, or a narrow gap, a start with opposed moments was tried too, and a triplet if that won, if the gap was narrow or, in r²SCAN+rVV10, if one atom had filled and empty levels close together. A molecule with a small gap was tried at other total moments. Other methods began from r²SCAN+rVV10's moments, and on a slab kept an open shell's total. The lowest state is given, and that search can miss a lower one. The values in HSE06-D3(BJ), rev-vdW-DF2 and RPBE are such single points on r²SCAN+rVV10's structures, and not those methods' own minima or saddles. RPBE has no dispersion term, so can put a state that dispersion binds, as it does a large adsorbed molecule, far too high. Short launches in RPBE start each run, seed its spins, and print the charges of r²SCAN+rVV10's orbitals, which they then hold still. Their energies and forces, of which VASP can warn, aren't used.", "search": "Paths were searched with the potential PET-MAD (PET-MAD-S 1.6, learned from r²SCAN without spin), with D3(BJ) added. From 18 choices of reacting atoms it relaxed 224 poses with the bonds half made, tried to climb from 32 of them to saddles, and drove the bonds from 20 other starts, and found 46 paths, repeats included. The choices were of these sorts: at an NH₂ bonded to one Si, with that group's own hydrogen; at an NH bonded to two Si, with that group's own hydrogen; at an NH₂ bonded to one Si, with the proton of a neighbour, an NH bonded to two Si; at an NH bonded to two Si, with the proton of a neighbour, an NH₂ bonded to one Si; at an NH bonded to two Si, with that group's own hydrogen, from a start that also touches an NH₂ bonded to one Si; at an NH₂ bonded to one Si, with that group's own hydrogen, from a start that also touches an NH bonded to two Si; at an NH₂ bonded to one Si, with that group's own hydrogen, from a start that also touches an NH₂ bonded to one Si. A second learned potential made 192 further searches for saddles and relaxed 200 poses of the adsorbed gas. The path that is given began as the second potential's proposal. 9 of the lowest paths were then tried in DFT. The record gives one that runs downhill from the gas if there is one, and otherwise the lowest, preferring those without side reactions. Each saddle has a negative curvature in DFT, and was followed down on both sides. A lower path, or another reaction altogether, may exist. Any barrier between the gas and the path's start wasn't searched for in DFT.", "clusters": "A value “on a cluster” is the slab's in HSE06-D3(BJ), plus the named method's less HSE06-D3(BJ)'s on C12H35N5SiW, which is cut from each structure around the reacting atoms, with H on its 3 cut bonds. A gas is its own cluster. Those runs are PySCF's, all-electron and scalar-relativistic (X2C), with density fitting and no counterpoise correction. The functionals are in x2c-TZVPPall with added diffuse functions, and the VV10 and rVV10 terms are evaluated on densities that were converged without them. Whatever the cluster leaves out, such as most of a molecule's binding by dispersion, stays the hybrid's. As a test of the cut, the change from r²SCAN+rVV10 to HSE06-D3(BJ) in the barrier differs by 0.04 eV between cluster and slab, or 2% of that value. In six other cases, ωB97M-V's values on a cluster lay a mean 0.07 eV (6%) from its values on the whole slab in our DFT code, mostly binding more, and 0.19 eV (25%) for one adsorption.", "zero_point_terms": "They are harmonic, from the vibrations of 10 atoms at and around the reacting bonds, with all the others held. Each is for r²SCAN+rVV10's own states, and needn't suit a method whose value is between others. None is given for a value whose free molecule isn't wholly among those atoms. DFT's are from central differences of 0.03 Å, which soften the turning of an X–H, so that a free H₂'s or HF's reads up to about 200i cm⁻¹. "}, "known_errors": ["This sort of step hasn't been checked against measurements. Where 17 of our saddles' energies from the gas were set against experiments, mostly for small molecules on silicon and metals, r²SCAN+rVV10 was off by 0.38 eV on average (70% of their mean size), and too low in 16. On the same structures the error was 0.30 eV (55%) in rev-vdW-DF2, 0.28 eV (51%) in RPBE. These checks, and any counts of repeated searches, are from calculations in our DFT code, another code. On our DFT code's structures for 81 cases, VASP's barriers and energies differed from that code's by a mean 0.016 eV in r²SCAN+rVV10 (1.4% of their mean size), by 0.009 eV or less in HSE06-D3(BJ) and RPBE (under 1%), and by 0.031 eV in rev-vdW-DF2 (3%). In the 38 quickest of 64 cases that were repeated whole, r²SCAN+rVV10's values differed by a median 0.013 eV (1%). But three of those searches ended with another path or site, and had values up to fourfold, or 1.5 eV, apart.", "In 97 random steps of this kind, searched with one potential, a second search with twice the tries found a path more than 0.1 eV lower, or one with no barrier, in 16, where barriers averaged 0.9 eV. Three slower ones hadn't ended, and neither search can find a mechanism that wasn't among its routes.", "In our DFT code, a finer k-mesh moved barriers and reaction energies by under 0.01 eV on average (under 1%), and by 0.17 eV at most.", "Energies are electronic ones, extrapolated to no smearing, with no zero-point, thermal or entropy terms and no spin–orbit coupling. They hold for this slab and coverage, and the slab's size wasn't varied for this case."], "reacting_bonds": {"site_and_mechanism": "at an NH₂ bonded to one Si, with that group's own hydrogen", "bonds_to_form": ["H137–N179", "W160–N134"], "bonds_to_break": ["N134–H137"]}, "outcome": "One saddle was found on the path.", "values": [{"quantity": "barrier", "definition": "The energy of the saddle less that of the path's start.", "eV": {"r²SCAN+rVV10": 1.83, "HSE06-D3(BJ)": 1.98, "rev-vdW-DF2": 1.9, "RPBE": 3.18, "ωB97M-V on a cluster": 1.99}, "agreement": "The slab's 3 methods with dispersion span 0.15 eV, or 8% of r²SCAN+rVV10's value.", "zero_point_term_to_add_eV": {"r²SCAN+rVV10": -0.15}}, {"quantity": "saddle's energy from the gas", "definition": "The energy of the saddle less that of the reactants apart. It's negative where the saddle lies below the gas's level.", "eV": {"r²SCAN+rVV10": 0.99, "HSE06-D3(BJ)": 1.05, "rev-vdW-DF2": 1.19, "RPBE": 3.74, "ωB97M-V on a cluster": 1.09}, "agreement": "The slab's 3 methods with dispersion agree on the sign, and span 0.20 eV, or 20% of r²SCAN+rVV10's value. RPBE, without dispersion, has the same sign as r²SCAN+rVV10."}, {"quantity": "reverse barrier", "definition": "The energy of the saddle less that of the path's end.", "eV": {"r²SCAN+rVV10": 1.05, "HSE06-D3(BJ)": 1.05, "rev-vdW-DF2": 0.99, "RPBE": 0.9, "ωB97M-V on a cluster": 1.15}, "agreement": "The slab's 3 methods with dispersion span 0.06 eV, or 6% of r²SCAN+rVV10's value.", "zero_point_term_to_add_eV": {"r²SCAN+rVV10": -0.14}}, {"quantity": "largest rise", "definition": "Each method's own largest rise from one state to a later one, between the reactants and the products, among the states that it calculated. In r²SCAN+rVV10 it's from the path's start to the saddle.", "eV": {"r²SCAN+rVV10": 1.83, "HSE06-D3(BJ)": 1.98, "rev-vdW-DF2": 1.9, "RPBE": 3.74, "ωB97M-V on a cluster": 1.99}, "agreement": "The slab's 3 methods with dispersion span 0.15 eV, or 8% of r²SCAN+rVV10's value.", "zero_point_term_to_add_eV": {"r²SCAN+rVV10": -0.15}}, {"quantity": "adsorption energy", "definition": "The energy of the path's start less that of the reactants apart. It's negative where the gas binds, before it reacts. Only places near the reacting sites were searched.", "eV": {"r²SCAN+rVV10": -0.84, "HSE06-D3(BJ)": -0.92, "rev-vdW-DF2": -0.71, "RPBE": 0.56, "ωB97M-V on a cluster": -0.9}, "agreement": "The slab's 3 methods with dispersion agree on the sign, and span 0.21 eV, or 25% of r²SCAN+rVV10's value. RPBE, without dispersion, has the opposite sign to r²SCAN+rVV10."}, {"quantity": "reaction energy", "definition": "The energy of the path's end less that of the reactants apart. It's negative where the step releases energy. The product is the minimum in which this path ends, and may not be the lowest.", "eV": {"r²SCAN+rVV10": -0.05, "HSE06-D3(BJ)": 0.0, "rev-vdW-DF2": 0.2, "RPBE": 2.84, "ωB97M-V on a cluster": -0.07}, "agreement": "The slab's 3 methods with dispersion disagree on the sign, and span 0.25 eV. RPBE, without dispersion, has the opposite sign to r²SCAN+rVV10."}, {"quantity": "reaction energy to the lowest product found", "definition": "The same equation's energy, to the lowest product of a separate search over sites and conformers, which a learned potential proposed and DFT relaxed. No path to that product was calculated. This case's series take this value. Its route or site, before it relaxed: at an NH₂ bonded to one Si, with the proton of a neighbour, an NH bonded to two Si. In it N104 is bonded to H140, Si91 and Si68; H128 is bonded to N165; N134 is bonded to H137, Si86 and W160; H140 is bonded to N104; W160 is bonded to N179, N190, N165, N134 and N199; N165 is bonded to H128, C162 and W160.", "eV": {"r²SCAN+rVV10": -0.35, "HSE06-D3(BJ)": -0.31, "rev-vdW-DF2": -0.11, "RPBE": 2.4}, "agreement": "The slab's 3 methods with dispersion agree on the sign, and span 0.24 eV, or 69% of r²SCAN+rVV10's value. RPBE, without dispersion, has the opposite sign to r²SCAN+rVV10."}], "rate_constants": {"about": "log₁₀ of rates in s⁻¹ over one saddle at one site, by harmonic transition-state theory. Each takes its method's energies, and r²SCAN+rVV10's quantum vibrations of the atoms that the zero-point terms cover, with those under 50 cm⁻¹ raised to that. The spread is that of the methods with dispersion. It isn't the whole error, since tunnelling, other paths, anharmonic motion and the other atoms' entropy are left out. None is given where a barrier is too low for the theory, or from a molecule that the method binds by under 3kT. They haven't been checked against measurements, and aren't rates of growth or etching.", "tables": [{"of": "From the path's start over the saddle. The molecule can desorb instead, so this doesn't rank gases by how readily they react.", "rates": [{"celsius": 100, "log10_per_second": {"r²SCAN+rVV10": -10.2, "HSE06-D3(BJ)": -12.1, "rev-vdW-DF2": -11.1, "RPBE": null, "ωB97M-V on a cluster": -12.2}, "spread_in_decades": 2.0}, {"celsius": 200, "log10_per_second": {"r²SCAN+rVV10": -5.3, "HSE06-D3(BJ)": -6.8, "rev-vdW-DF2": -6.0, "RPBE": null, "ωB97M-V on a cluster": -6.9}, "spread_in_decades": 1.6}, {"celsius": 300, "log10_per_second": {"r²SCAN+rVV10": -2.1, "HSE06-D3(BJ)": -3.4, "rev-vdW-DF2": -2.7, "RPBE": null, "ωB97M-V on a cluster": -3.5}, "spread_in_decades": 1.4}, {"celsius": 400, "log10_per_second": {"r²SCAN+rVV10": 0.1, "HSE06-D3(BJ)": -1.0, "rev-vdW-DF2": -0.4, "RPBE": null, "ωB97M-V on a cluster": -1.1}, "spread_in_decades": 1.2}]}, {"of": "Backwards from the path's end over the saddle.", "rates": [{"celsius": 100, "log10_per_second": {"r²SCAN+rVV10": 0.6, "HSE06-D3(BJ)": 0.5, "rev-vdW-DF2": 1.3, "RPBE": 2.6, "ωB97M-V on a cluster": -0.9}, "spread_in_decades": 2.2}, {"celsius": 200, "log10_per_second": {"r²SCAN+rVV10": 3.2, "HSE06-D3(BJ)": 3.2, "rev-vdW-DF2": 3.8, "RPBE": 4.8, "ωB97M-V on a cluster": 2.1}, "spread_in_decades": 1.7}, {"celsius": 300, "log10_per_second": {"r²SCAN+rVV10": 5.0, "HSE06-D3(BJ)": 4.9, "rev-vdW-DF2": 5.5, "RPBE": 6.3, "ωB97M-V on a cluster": 4.0}, "spread_in_decades": 1.5}, {"celsius": 400, "log10_per_second": {"r²SCAN+rVV10": 6.2, "HSE06-D3(BJ)": 6.2, "rev-vdW-DF2": 6.6, "RPBE": 7.3, "ωB97M-V on a cluster": 5.4}, "spread_in_decades": 1.2}]}]}, "notes": ["HSE06-D3(BJ)'s exact exchange is on VASP's coarser grid (PRECFOCK = Fast). "], "states": {"about": "All of these are r²SCAN+rVV10's, unless a key names another method. An atom's number is its place in the cell, and a bonded neighbour is any atom within about 1.3 times the sum of the covalent radii, which at a saddle can be a mere contact. Energies count from the surface before the step, with any arriving gas far away. An imaginary wavenumber is from DFT's curvature along a direction that the optimiser's model gave, so its size is roughly a lower limit. Stiff vibrations are the harmonic ones above 1300 cm⁻¹, of the atoms around the reacting bonds alone. A slab's gap and edges are those of the whole thin slab at its k-points, surface states and underside included, so they aren't the material's own. Where a molecule has no bound empty level, its LUMO is a state of its box. The dipole is the whole cell's, and is positive where its positive end is on top. Bader's charges are from VASP's smooth valence density, in basins that critic2 found, and in tests lay up to 0.23 e from those of our DFT code (about 6% of Si's, and 10% of H's). ", "in_order": [{"state": "the surface before the step", "is": "a minimum", "lengths_Å": {"N134–H137": 1.01}, "stiff_vibrations_per_cm": [1526, 3503, 3603], "bonded_neighbours_Å": {"N134": "H140 1.01, H137 1.01, Si86 1.73", "H137": "N134 1.01"}, "bader_charges_e": {"N134": -1.65, "H137": 0.42}, "gap_eV": {"r²SCAN+rVV10": 3.7, "HSE06-D3(BJ)": 4.14}, "band_edges_from_the_vacuum_eV": {"r²SCAN+rVV10": {"highest_filled": -4.24, "lowest_empty": -0.54}, "HSE06-D3(BJ)": {"highest_filled": -4.86, "lowest_empty": -0.73}}, "dipole_e_Å": 0.76}, {"state": "the arriving gas", "is": "a molecule of WC₁₂H₃₀N₄", "bonded_neighbours_Å": {"W160": "N165 1.77, N179 1.77, N190 1.96, N199 1.97", "N179": "C176 1.44, W160 1.77"}, "bader_charges_e": {"W160": 2.42, "N179": -1.23}, "homo_lumo_gap_eV": {"r²SCAN+rVV10": 4.01, "HSE06-D3(BJ)": 4.63}}, {"state": "the path's start", "is": "a minimum", "energy_eV": -0.84, "lengths_Å": {"H137–N179": 3.01, "W160–N134": 4.53, "N134–H137": 1.01}, "stiff_vibrations_per_cm": [1525, 3492, 3596], "bonded_neighbours_Å": {"N134": "H140 1.01, H137 1.01, Si86 1.72", "H137": "N134 1.01", "W160": "N165 1.77, N179 1.77, N190 1.96, N199 1.96", "N179": "C176 1.44, W160 1.77"}, "bader_charges_e": {"N134": -1.67, "H137": 0.44, "W160": 2.42, "N179": -1.25, "sum over the atoms from the gas": -0.01}, "gap_eV": {"r²SCAN+rVV10": 3.39, "HSE06-D3(BJ)": 3.88}, "dipole_e_Å": 0.81}, {"state": "the saddle", "is": "a saddle", "energy_eV": 0.99, "lengths_Å": {"H137–N179": 1.28, "W160–N134": 2.38, "N134–H137": 1.33}, "angles_deg": {"N134–H137–N179": 138, "H137–N134–W160": 67}, "imaginary_wavenumber_per_cm": 1447, "stiff_vibrations_per_cm": [1322, 1700, 3454], "bonded_neighbours_Å": {"N134": "H140 1.02, H137 1.33, Si86 1.75, W160 2.38", "H137": "N179 1.28, N134 1.33", "W160": "N165 1.77, N179 1.90, N199 1.96, N190 2.00, N134 2.38", "N179": "H137 1.28, C176 1.46, W160 1.90"}, "bader_charges_e": {"N134": -1.73, "H137": 0.49, "W160": 2.5, "N179": -1.31, "sum over the atoms from the gas": 0.03}, "gap_eV": {"r²SCAN+rVV10": 2.54, "HSE06-D3(BJ)": 3.44}, "dipole_e_Å": 0.91}, {"state": "the path's end", "is": "a minimum", "energy_eV": -0.05, "lengths_Å": {"H137–N179": 1.01, "W160–N134": 2.06, "N134–H137": 2.37}, "stiff_vibrations_per_cm": [1355, 3369, 3521], "bonded_neighbours_Å": {"N134": "H140 1.03, Si86 1.74, W160 2.06", "H137": "N179 1.01", "W160": "N165 1.76, N199 1.99, N179 2.02, N190 2.04, N134 2.06", "N179": "H137 1.01, C176 1.47, W160 2.02"}, "bader_charges_e": {"N134": -1.7, "H137": 0.42, "W160": 2.56, "N179": -1.29, "sum over the atoms from the gas": 0.06}, "gap_eV": {"r²SCAN+rVV10": 2.4, "HSE06-D3(BJ)": 3.26}, "dipole_e_Å": 0.82}]}, "structures": {"about": "Positions in Å of the reacting groups and the atoms that hold them, with the vacuum along +z. The slab is periodic in its plane, so two bonded atoms may be printed a cell apart. The minima and saddles are r²SCAN+rVV10's.", "the path's start": "Si86 1.53 9.81 13.02; N134 2.11 8.98 14.42; H137 2.11 9.51 15.29; H140 1.83 8.02 14.56; W160 2.88 10.66 18.56; C161 2.09 14.30 19.62; C162 2.69 13.83 18.29; C163 4.00 14.57 18.00; C164 1.70 14.10 17.15; N165 2.96 12.42 18.38; H166 2.79 14.11 20.44; H167 1.16 13.77 19.83; H168 1.88 15.38 19.59; H169 4.42 14.25 17.04; H170 3.83 15.65 17.95; H171 4.73 14.37 18.79; H172 0.77 13.56 17.32; H173 2.13 13.79 16.20; H174 1.47 15.17 17.08; C175 -0.63 10.48 16.99; C176 -0.02 9.50 18.00; C177 -0.74 9.63 19.34; C178 -0.14 8.06 17.47; N179 1.37 9.80 18.20; H180 -0.53 11.50 17.35; H181 -0.11 10.40 16.03; H182 -1.68 10.26 16.81; H183 -0.32 8.94 20.07; H184 -0.64 10.65 19.73; H185 -1.81 9.40 19.23; H186 -1.19 7.78 17.35; H187 0.33 7.37 18.17; H188 0.35 7.97 16.50; C189 4.34 8.52 16.98; N190 4.31 9.89 17.45; C191 5.57 10.59 17.24; H192 5.12 7.94 17.51; H193 3.38 8.04 17.15; H194 4.57 8.47 15.91; H195 5.80 10.68 16.17; H196 6.40 10.05 17.72; H197 5.52 11.60 17.66; C198 4.05 11.16 21.31; N199 3.25 10.30 20.45; C200 2.81 9.11 21.15; H201 4.35 12.06 20.77; H202 4.95 10.64 21.66; H203 3.47 11.46 22.20; H204 2.21 8.48 20.50; H205 2.20 9.38 22.03; H206 3.66 8.52 21.51", "the saddle": "Si86 1.51 9.82 13.09; N134 1.81 9.11 14.66; H137 0.77 9.17 15.49; H140 1.97 8.11 14.57; W160 2.37 9.90 16.83; C161 1.81 13.11 18.86; C162 2.79 12.95 17.69; C163 4.23 13.20 18.16; C164 2.44 14.00 16.64; N165 2.72 11.60 17.16; H166 1.99 12.39 19.66; H167 0.79 12.99 18.50; H168 1.91 14.12 19.28; H169 4.92 13.11 17.32; H170 4.33 14.21 18.57; H171 4.53 12.48 18.93; H172 1.42 13.87 16.28; H173 3.12 13.95 15.79; H174 2.52 14.99 17.09; C175 -1.57 10.71 16.90; C176 -0.69 9.61 17.51; C177 -0.41 10.00 18.96; C178 -1.40 8.24 17.54; N179 0.53 9.46 16.71; H180 -1.07 11.68 17.01; H181 -1.77 10.55 15.84; H182 -2.53 10.77 17.43; H183 0.15 9.23 19.49; H184 0.16 10.93 19.02; H185 -1.36 10.15 19.49; H186 -2.40 8.33 17.98; H187 -0.82 7.55 18.16; H188 -1.48 7.81 16.54; C189 4.15 7.62 15.78; N190 4.07 8.96 16.35; C191 5.18 9.28 17.24; H192 4.96 7.05 16.24; H193 3.23 7.04 15.93; H194 4.35 7.64 14.70; H195 6.13 8.93 16.83; H196 5.06 8.82 18.23; H197 5.26 10.36 17.38; C198 3.01 9.90 19.89; N199 2.56 9.26 18.67; C200 2.34 7.84 18.87; H201 3.44 10.87 19.67; H202 3.77 9.29 20.39; H203 2.18 10.04 20.60; H204 1.77 7.42 18.04; H205 1.77 7.65 19.79; H206 3.29 7.29 18.94", "the path's end": "Si86 1.54 9.83 13.09; N134 1.95 9.14 14.63; H137 -0.11 9.09 15.82; H140 1.73 8.13 14.60; W160 2.25 9.72 16.58; C161 1.71 12.86 18.76; C162 2.67 12.73 17.57; C163 4.12 12.91 18.05; C164 2.35 13.87 16.59; N165 2.56 11.41 16.96; H166 1.90 12.11 19.52; H167 0.68 12.76 18.42; H168 1.82 13.85 19.21; H169 4.82 12.84 17.20; H170 4.24 13.90 18.50; H171 4.40 12.16 18.79; H172 1.31 13.84 16.27; H173 2.99 13.82 15.71; H174 2.52 14.82 17.10; C175 -1.75 10.60 17.15; C176 -0.85 9.47 17.67; C177 -0.41 9.84 19.08; C178 -1.62 8.14 17.75; N179 0.28 9.31 16.72; H180 -1.20 11.54 17.18; H181 -2.07 10.44 16.12; H182 -2.64 10.70 17.78; H183 0.10 9.02 19.58; H184 0.24 10.71 19.08; H185 -1.31 10.07 19.67; H186 -2.55 8.26 18.32; H187 -1.00 7.38 18.24; H188 -1.87 7.75 16.76; C189 4.26 7.66 15.76; N190 4.14 9.00 16.29; C191 5.11 9.23 17.35; H192 5.29 7.30 15.84; H193 3.62 6.91 16.28; H194 3.98 7.63 14.70; H195 6.13 9.03 16.99; H196 4.94 8.57 18.22; H197 5.06 10.26 17.69; C198 2.87 9.56 19.64; N199 2.36 8.98 18.42; C200 2.08 7.57 18.61; H201 3.32 10.53 19.46; H202 3.63 8.92 20.11; H203 2.06 9.69 20.39; H204 1.61 7.14 17.71; H205 1.38 7.42 19.45; H206 2.99 7.00 18.84"}, "run_times": ["search for the step's paths with the learned potential PET-MAD and D3(BJ) (206 atoms): 11,222 s on 16 vCPUs (AMD EPYC).", "first guesses at the step's saddles with the learned potential PET-MAD and D3(BJ) (206 atoms): 1,328 s on 16 vCPUs (AMD EPYC).", "searches for saddles and their ends with a learned potential, and not DFT, 3 runs (206 atoms): 29 to 279 s each on one shared H100.", "relaxations with a learned potential, and not DFT, 2 runs (206 atoms): 38 to 96 s each on one shared H100.", "checks of the proposed structures with the learned potential PET-MAD and D3(BJ), 2 runs (206 atoms): 38 to 350 s each on 8 vCPUs (AMD EPYC).", "search for the lowest product with the learned potential PET-MAD and D3(BJ) (206 atoms): 1,601 s on 16 vCPUs (AMD EPYC).", "single points of a molecule or a capped cluster in HSE06-D3(BJ), ωB97M-V, r²SCAN+rVV10, in a triple-zeta basis, in PySCF (7 atoms): 20 s on 8 vCPUs (Intel Xeon).", "single points of a molecule or a capped cluster in HSE06-D3(BJ), ωB97M-V, r²SCAN+rVV10, in a triple-zeta basis, in PySCF (47 atoms): 995 s on 16 vCPUs (AMD EPYC).", "single points of a molecule or a capped cluster in HSE06-D3(BJ), ωB97M-V, r²SCAN+rVV10, in a triple-zeta basis, in PySCF, 3 runs (54 atoms): 739 to 916 s each on 32 vCPUs (AMD EPYC)."]}